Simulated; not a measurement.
{"formula": "Ni2RuS4", "space_group": "Imma", "property": "plasma frequency and Fermi velocity", "method": {"name": "r²SCAN", "program": "The DFT code and BoltzTraP2 26.3.1", "known_error": "In our tests on 28 metals, its plasma frequencies missed the measured ones by 13% in the median and were mostly too high, most of all in the magnets Fe and FeSn, at 1.7 and 2.6 times the measured."}, "notes": ["BoltzTraP2 interpolated the bands from 428 irreducible k-points. The sums over the Fermi surface are at 300 K, without spin–orbit coupling. The plasma frequency is Drude's, unscreened. All electrons are taken to have one mean free path λ, which isn't calculated. Correlations that make electrons heavier are left out.", "These are the figures of the magnetic order that is given, and can change much with that order.", "The remaining notes are on the crystal's structure and ground state.", "r²SCAN can give a metal moments that are too large, or that the real one lacks, and can choose the wrong order."], "caution": "The crystal's structure or ground state is in some doubt; see the notes after the results.", "values": {"plasma_frequency_eV": 2.48, "rms_fermi_velocity_1e5_m_per_s": 2.64, "resistivity_times_mean_free_path_1e-16_ohm_m2": 22.7, "lowest_plasma_frequency_eV": 2.22, "highest_plasma_frequency_eV": 2.68, "resistivity_times_mean_free_path_along_best_axis_1e-16_ohm_m2": 18.1, "resistivity_times_mean_free_path_along_worst_axis_1e-16_ohm_m2": 28.1, "spin_polarisation_of_current_percent": -11}, "structure": {"cell": {"a": 6.579, "b": 6.843, "c": 9.623}, "sites": [["Ni", "4a", 0, 0, 0], ["Ni", "4e", 0, 0.25, 0.6279], ["Ru", "4c", 0.25, 0.25, 0.25], ["S", "8h", 0, 0.0048, 0.2395], ["S", "8i", 0.2358, 0.25, 0.0047]], "relaxed_in": "r²SCAN", "starting_structure": "a calculated one from the Alexandria database"}, "ground_state": {"method": "r²SCAN", "program": "dft", "energy_above_hull_meV_per_atom": 96, "magnetic_order": "ferrimagnetic", "kind_of_order_is_decided_in_this_method": false}, "notes_on_the_results": {"notes": ["The plasma frequency is 2.68 eV along a, 2.51 along b and 2.22 along c, with a root mean square of 2.48.", "The resistivity times λ is 18.1 × 10⁻¹⁶ Ω m² along a, 24.2 along b and 28.1 along c, with a harmonic mean of 22.7.", "The mean plasma frequency is 1.65 eV for the majority spin and 1.84 eV for the minority spin, which add in squares. In these sums the two spins have 0.28 and 0.25 states per eV and atom, with root-mean-square velocities of 2.42 and 2.86 × 10⁵ m/s. With one relaxation time, the current's spin polarisation is 11%, in favour of the minority spin.", "The remaining notes are on the crystal's structure and ground state.", "The magnetic order is undecided, since the lowest states are too close to rank with confidence.", "The ground state leaves out spin–orbit coupling, which is strong on Ru, and can change or remove the moments, and with them the order and any gap."]}, "run_times": {"this_property": ["r²SCAN single point with band energies, 5 runs (14 atoms, 432 k-points, spin-polarised): from 23 s (bands at 171 k-points) to 41 s (bands at 320 k-points) on 16 vCPUs, summing to 2.6 min.", "BoltzTraP2, band interpolation and Boltzmann transport, 3 runs (14 atoms): from 4 s (13 bands, 64 irreducible k-points) to 6 s (14 bands, 428 irreducible k-points) on 4 vCPUs (AMD EPYC), summing to 14 s.", "Together these used 43 vCPU-minutes."]}}